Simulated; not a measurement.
{"formula": "GaAlSb2", "space_group": "P-4m2", "property": "large polarons", "method": {"name": "r²SCAN+rVV10, by Fröhlich's model and Feynman's solution of it, from the band masses, the Born charges and the vibrations at Γ, with the response to a field in r²SCAN", "program": "dft", "known_error": "In our tests on six simple semiconductors and halides, the electrons' coupling lay within 20% of the value that follows from measurements in five (listed by Devreese, arXiv:cond-mat/0004497) and was half of it in CuCl (whose measured phonon we took from memory), and holes, edges of d or f bands and compounds of Pb, Bi or Po weren't tested."}, "notes": ["Spin–orbit coupling is left out. Where an edge is made of the levels of Sb, other than s levels, it can change that carrier's mass severalfold, and the other values change with the mass.", "Masses are in electron masses, at the polar phonons' energy from each band edge, and α is the Fröhlich coupling. The model leaves out short-range forces, which can trap a carrier whatever its α.", "The remaining notes are on the crystal's structure and ground state.", "Without spin–orbit coupling, a narrow gap in r²SCAN+rVV10 of a compound of Sb, Te, Hg or Tl can be too wide as well as too narrow.", "With spin–orbit coupling a gap in r²SCAN+rVV10 is usually too narrow, so it needn't be nearer the real one than the gap without."], "caution": "Some of these results are doubtful; see the notes after them.", "values": {"electron_frohlich_coupling": 0.056, "electron_polaron_binding_meV": 1.8, "electron_polaron_mass_m_e": 0.13, "hole_frohlich_coupling": 0.092, "hole_polaron_binding_meV": 3.0, "hole_polaron_mass_m_e": null, "mean_longitudinal_polar_phonon_meV": 33}, "structure": {"cell": {"a": 4.338, "c": 6.129}, "sites": [["Ga", "1a", 0, 0, 0], ["Al", "1c", 0.5, 0.5, 0.5], ["Sb", "2g", 0, 0.5, 0.2487]], "relaxed_in": "r²SCAN+rVV10", "starting_structure": "an ordered model of a disordered alloy, made by putting other elements into a structure from the Materials Project or the Crystallography Open Database and relaxing it with the learned potential PET-OMat"}, "ground_state": {"method": "r²SCAN+rVV10", "program": "dft", "energy_above_hull_meV_per_atom": 4, "magnetic_order": "none"}, "notes_on_the_results": {"notes": ["ε∞ is 12.37 and ε₀ is 13.6, and 1/ε∞ − 1/ε₀, as a mean over directions, is 0.00736. The longitudinal polar modes that screen most lie between 27 and 42 meV.", "Electrons, at R: the conductivity mass is 0.13, and α uses ⟨√m⟩² = 0.14. Summed over the polar modes, α is 0.06, and with a mean phonon of 33 meV the length √(ħ/2mω) is 29.4 Å. The polaron is bound by 1.8 meV, and its mass is 0.13.", "Holes, at Γ: the conductivity mass is 0.36, and α uses ⟨√m⟩² = 0.36, over 3 bands. Summed over the polar modes, α is 0.09, and with a mean phonon of 33 meV the length √(ħ/2mω) is 18.0 Å. The polaron is bound by 3.0 meV, and its mass is 0.36. By direction and band, the masses run from about 0.064 to 1.5 or more, so one mass stands for them only roughly. By another interpolation of the bands, summed over the whole zone with any other valleys, the conductivity mass is about 0.30 or less instead, so the polaron's mass counts as no value.", "Each band within 0.12 eV of an edge is calculated out to 0.4 Å⁻¹ from it, and interpolated smoothly between the calculated directions. The conductivity mass is from the carriers' mean squared speed in those bands, by Boltzmann's weights. Their kT is set to two fifths of the phonons' energy, so that a parabolic band's current would be carried at that energy.", "For the coupling and the range of masses, a band is taken as a parabola in each direction, which understates α and the polaron's mass where it flattens further out. Where it doesn't reach the phonons' energy, the parabola is fitted where it comes nearest to that, and is rough. In the coupling, a split-off band counts by its Boltzmann factor at 300 K, or is left out if it's over 0.04 eV away and flat in some direction. A polaron's mass is the conductivity mass times the factor that Feynman's whole solution gives for the ellipsoid that best fits its band.", "With so narrow a calculated gap, ε∞ and a light band's mass can be far off, and the polarons' values with them."]}, "run_times": {"this_property": ["r²SCAN+rVV10 finite-difference Γ-point phonons with their ground state (4 atoms, 245 k-points): 20 s on 16 vCPUs (AMD EPYC).", "r²SCAN DFPT permittivity and Born charges with their ground state (4 atoms, 245 k-points, 1,568-point k-mesh for the density and further k-points of its own for the field's response): 80 s on 4 vCPUs (AMD EPYC).", "r²SCAN+rVV10 single point with band energies, 2 runs (4 atoms, 245 k-points): 7 s (bands at 49 k-points) and 12 s (bands at 56 k-points) on 4 vCPUs.", "Together these used 12 vCPU-minutes."]}}